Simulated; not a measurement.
{"step": "cyclo[CCHCHCHCHCH]* → CHCHCHCHCCH*", "face": "TiN(100)", "about": "Part of a network of reactions for the thermal atomic layer deposition of TiN on itself. The slab was cut from the crystal at rev-vdW-DF2's lattice (a = 4.230 Å), and is 6.4 Å thick, with its lowest 50% of atoms held and N and Ti outermost. In rev-vdW-DF2 it had the lowest surface energy of 6 endings with the film's own formula, of 6 low-index faces that aren't polar, each in its smallest cell. In rev-vdW-DF2's tests of this slab with Cl, CO and an adatom, a finer k-mesh than the energies' moved an energy of adsorption by up to 0.03 eV (1.4%), a wider cell (where the site was the same) by 0.010 eV (0.5%), and more held layers by 0.12 eV (6.2%), where the percentages are of those energies' mean size. Its low work function can bring the program's warning of density in the vacuum, but 7.5 Å more vacuum moved the energies of NH₃, NH₂ and Br by under 0.001 eV (0.1% of their binding). Vibrations are taken on a rigid slab, so by the reduced mass the stretch of a bond to one of its N, other than H's, can be a quarter or more too low.", "method": "Plane-wave PAW DFT in our DFT code. rev-vdW-DF2 made the structures and vibrations, from starts that learned potentials proposed, and r²SCAN+rVV10, optB88-vdW and RPBE are single points on those structures. optB88-vdW is close kin to rev-vdW-DF2, so their agreement shows little, and RPBE has no dispersion, so it binds large fragments too weakly. A star marks what is adsorbed. Each fragment is alone in its cell on a clean face, where a film that grows is crowded and rough. Energies are electronic, with no zero-point energy unless they say so. The slab is Ti48N48, with its lowest 48 atoms held, in a cell of 1.07 nm² by 25 Å, with a dipole correction. Its k-mesh is 2×2 shifted for structures and 3×3 for energies, which are extrapolated from a Gaussian smearing of 0.2 eV. Each energy had a search for lower electronic states. rev-vdW-DF2's also tested for a magnet, and the other methods have spin only where it found one. Wavenumbers are with the slab held still, so by the reduced mass the stretch of a bond to one of its atoms is too low, by up to about half where that atom is much the lighter. Reactants and products are each at their lowest found, and apart, from runs that aren't among those timed here. Atoms count as bonded within 1.22 times the sum of their covalent radii plus 0.1 Å, and hollows of different stacking aren't told apart.", "search": "The learned potential PET-MAD began 18 scans and 40 guesses with the bonds half made, and refined the lowest, which it also tried at 24 other places. Another learned potential climbed from 32 copies of the lowest tops. DFT tried 4 of the lowest paths, and a lower one may exist. Moves between sites and conformers are taken to be faster than the step. One calculator jumped between all these structures, which is the likely cause of any warning on its trajectory's energy.", "known_errors": ["Against 15 barriers of small molecules on Ru, Rh, Ir and NiAl, derived from measurements (three are those of functionals that match molecular beams, one of them RPBE), the mean absolute error was 0.41 eV (46% of the mean size) in rev-vdW-DF2, 0.50 (55%) in r²SCAN+rVV10, 0.35 (39%) in optB88-vdW and 0.16 (18%) in RPBE. On average rev-vdW-DF2 put the 7 from the gas 0.56 eV (77%) too low, the 5 splittings on the surface 0.29 eV (31%) too low and the 3 recombinations 0.28 eV (22%) too high. In rev-vdW-DF2, 29 differences between them of over 0.2 eV (0.87 on average) were 58% off, and 86% had the right sign. So rev-vdW-DF2 missed our pass mark (0.2 eV and 25%, with differences under 50% off and 85% right in sign). RPBE met it. Trends between faces are barely tested. No measured case had a halogen, a precursor or a large ligand, or was on Mo or a silicide.", "A random 162 steps were searched again on PET-MAD alone, about three times as hard and from another seed. In rev-vdW-DF2 its top was over 0.1 eV lower (about 14% of a typical barrier) in 24, and that much higher in 11. Only 10 of the lower ones were converged saddles that lead to the products, and those were at most 0.5 eV lower.", "As a test of the program alone, VASP made r²SCAN+rVV10 single points on the same structures for 1099 steps of smaller fragments without spin. Its barriers differed from our DFT code's by a mean 0.004 eV (0.6% of their mean size), and by at most 0.03."], "outcome": "The top is a saddle that was converged on DFT's forces, with a negative curvature along its mode. DFT relaxations from its two sides gave the structures before and after it. Those could stop at 0.05 eV/Å, so either may be a shelf and no true minimum.", "top_above_the_reactants_eV": {"rev-vdW-DF2": 2.8, "r²SCAN+rVV10": 2.76, "optB88-vdW": 2.74, "RPBE": 3.51, "range": "0.77 eV, 26% of their mean size (0.06 eV without RPBE)"}, "reaction_energy_eV": {"rev-vdW-DF2": 2.03, "r²SCAN+rVV10": 1.94, "optB88-vdW": 1.97, "RPBE": 2.69, "range": "0.75 eV, 35% of their mean size (0.09 eV without RPBE)", "signs": "agree"}, "rates": {"about": "By transition-state theory, at kT/h over the highest in free energy of the top and the two sides, with no tunnelling, diffusion or count of equivalent paths. Where two fragments meet, a constant is per site, and is to be multiplied by both coverages. The adsorbate's atoms vibrate harmonically on a rigid slab, with imaginary modes and those under 50 cm⁻¹ raised to that, which understates the entropy of what is loosely bound.", "°C": [200, 300, 400], "forward": {"rev-vdW-DF2_zero_point_change_to_the_top_eV": -0.21, "rev-vdW-DF2_prefactor_over_the_top_at_300_°C_per_s": "2.1e+12", "log10_rate_constant_per_s": {"rev-vdW-DF2": [-15.4, -10.5, -7.0], "r²SCAN+rVV10": [-15.0, -10.1, -6.7], "optB88-vdW": [-14.8, -10.0, -6.5], "RPBE": [-23.0, -16.7, -12.3], "range": [8.2, 6.7, 5.8], "range_without_RPBE": [0.6, 0.5, 0.5]}}, "backward": {"rev-vdW-DF2_zero_point_change_to_the_top_eV": -0.05, "rev-vdW-DF2_prefactor_over_the_top_at_300_°C_per_s": "9.1e+12", "log10_rate_constant_per_s": {"rev-vdW-DF2": [5.3, 6.7, 7.6], "r²SCAN+rVV10": [4.8, 6.2, 7.2], "optB88-vdW": [5.2, 6.6, 7.6], "RPBE": [4.7, 6.1, 7.2], "range": [0.6, 0.6, 0.4], "range_without_RPBE": [0.5, 0.5, 0.4]}}}, "in_rev-vdW-DF2": {"apart": {"cyclo[CCHCHCHCHCH]*": "C to 1 Ti", "CHCHCHCHCCH*": "C to 1 Ti (×3); C to 2 Ti"}, "along_the_path": {"before": {"eV_against_the_top_on_the_structures_mesh": -2.86, "parting_C8–C10_Å": 1.4, "bonded": "C to 1 Ti"}, "top": {"eV_against_the_top_on_the_structures_mesh": 0.0, "parting_C8–C10_Å": 2.27, "bonded": "C to 1 Ti (×4)"}, "after": {"eV_against_the_top_on_the_structures_mesh": -0.51, "parting_C8–C10_Å": 3.73, "bonded": "C to 1 Ti (×3); C to 2 Ti"}}, "at_the_top": {"bonds_to_the_slab_Å": {"C2–Ti(s)": [2.42], "C4–Ti(s)": [2.55], "C8–Ti(s)": [2.07], "C10–Ti(s)": [2.26]}, "own_bonds_Å": {"C1–C2": 1.38, "C2–C4": 1.49, "C4–C6": 1.4, "C6–C8": 1.42, "C1–C10": 1.32}, "bader_charge_e": -1.21, "bader_charges_e": {"C1": -0.23, "C2": -0.15, "C4": -0.16, "C6": -0.07, "C8": -0.4, "C10": -0.28}, "work_function_eV": {"clean": 3.17, "with_it": 3.81}, "d_band_centre_of_the_bonded_atoms_when_clean_eV": 0.79, "largest_move_of_a_slab_atom_Å": 0.3, "wavenumbers_cm-1": "343i 63 104 113 211 226 312 360 383 432 477 535 635 684 697 733 801 849 860 896 1007 1061 1108 1196 1275 1345 1434 1622 2912 2936 2987 3026 3074", "structure_Å": "C1 0.00 0.00 2.42; C2 -0.26 -1.35 2.28; H3 -1.21 -1.77 2.62; C4 0.92 -2.26 2.37; H5 0.70 -3.27 2.75; C6 2.22 -1.79 2.53; H7 2.91 -2.49 3.04; C8 2.77 -0.53 2.16; H9 3.57 -0.17 2.83; C10 0.98 0.85 2.21; H11 1.36 1.62 2.89; Ti(s) -0.92 -1.16 -0.03; Ti(s) 1.54 -2.83 -0.04; Ti(s) 3.18 -0.32 0.14; Ti(s) 0.72 1.32 0.01"}}, "run_times": ["a search for a fragment's poses with the learned potential PET-MAD (107 atoms): 1,188 s on 16 vCPUs (Intel Xeon).", "a search for a step's saddles with the learned potential PET-MAD (107 atoms): 1,341 s on 16 vCPUs (AMD EPYC).", "rev-vdW-DF2 search for a saddle and its ends in our DFT code, with the learned potential PET-MAD choosing the steps, 2 runs (107 atoms): 889 to 4,093 s each on 16 vCPUs (AMD EPYC, Intel Xeon).", "rev-vdW-DF2 relaxation of a slab in our DFT code (96 atoms): 72 s on 16 vCPUs (Intel Xeon).", "rev-vdW-DF2 single point on a slab in our DFT code, with a search for lower electronic states, 3 runs (96 to 107 atoms): 53 to 439 s each on 16 vCPUs (AMD EPYC, Intel Xeon).", "r²SCAN+rVV10 single point on a slab in our DFT code, with a search for lower electronic states, 2 runs (96 to 107 atoms): 141 to 263 s each on 16 vCPUs (AMD EPYC, Intel Xeon).", "optB88-vdW single point on a slab in our DFT code, with a search for lower electronic states, 2 runs (96 to 107 atoms): 53 to 165 s each on 16 vCPUs (AMD EPYC, Intel Xeon).", "RPBE single point on a slab in our DFT code, with a search for lower electronic states, 2 runs (96 to 107 atoms): 111 to 125 s each on 16 vCPUs (AMD EPYC, Intel Xeon).", "searches for saddles and their ends with a learned potential, and not DFT (107 atoms): 36 s on one shared H100.", "rev-vdW-DF2 force constants of an adsorbate by finite differences in our DFT code, 2 runs (107 atoms): 479 to 1,035 s each on 16 vCPUs (AMD EPYC, Intel Xeon)."]}